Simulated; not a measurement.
{"defect": "interstitial B", "place": "1.3 Å into the amorphous InGaZn₄O₇ from interface 2, amorphous InGaZn₄O₇ over amorphous HfO₂", "stack": "amorphous HfO₂ on amorphous InGaZn₄O₇", "series": ["an interstitial at one place by the interface (at atom O188) in a stack of amorphous HfO₂ on amorphous InGaZn₄O₇, by its element"], "model": "The clean cell has 263 atoms and is 11.0 × 11.0 Å in the plane. It repeats 14 Å of amorphous InGaZn₄O₇ and 12 Å of amorphous HfO₂, with no vacuum. The periodic stack has 14 Å of amorphous InGaZn₄O₇ and 12 Å of amorphous HfO₂, with two abrupt interfaces and no hydrogen. Both glasses were melted and quenched together, with walls to keep their cations from mixing, on the learned potential NEP89, and then annealed on the learned potential PET-MAD, while a restraint kept the layers from polarising along the normal. This one was chosen from 10 that r²SCAN relaxed, by their energies, gaps, built-in fields and odd coordinations. r²SCAN aged it by keeping whichever of 560 local disturbances lowered it, and relaxed its atoms and its period at a fixed area. It is one model of many possible local structures.", "method": "Plane-wave PAW DFT in our DFT code, with waves that fade out about a cutoff of 510 eV and end at 561, the one k-point (¼, ¼, ¼) and 0.01 eV of Gaussian smearing. The meta-GGA r²SCAN and the screened hybrid HSE06 each relaxed all the atoms, at a fixed lattice. The learned potential PET-MAD, which knows no charge, relaxed 78 starts near this site and proposed 27 forms. Rough neutral single points, and then the relaxed states' orbitals, suggested which charges could be stable with the Fermi level between about -0.3 and 4.1 eV on HSE06's scale below. No charge past ±4 was tried, nor past ±2 in a cell that differs from the clean one only by an O atom or an added H. r²SCAN relaxed the likeliest forms, and some that were built by rule, with the charge +3 or 0. In each charge that it held, it also relaxed any new form among the lowest two that another learned potential found from those forms and 32 or more distortions. That search had two rounds, whose starts and forms are counted together, repeats included. The second had more and other distortions, and handed up to twice as many forms to r²SCAN. HSE06 relaxed the lowest of them and further starts, with the charge +3 or +2. Each charge's lowest state was then solved again, in every functional, with a free spin and a search for lower electronic states. A charge counts only if it stays at the defect. Its periodic images are removed by this study's own solution of Komsa and Pasquarello's model, with a Gaussian charge and a fitted dipole between layers of calculated permittivity, lined up at the far atoms. As a check, HSE06 relaxed each state again in a cell of twice the area, without that search. A layer's band edges are calculated apart, in the same functional on a k-mesh, and lined up by the potential at its inner atoms. They are the bulk material's, and lack a thin layer's confinement, though a monolayer's are those of the lone sheet. A crystal's have r²SCAN's shift from spin–orbit coupling, which nothing else has, and a glass's lie in the tails of its bands. No energy has vibrations or temperature.", "known_errors": "Against 10 measured levels of dangling bonds at Si and SiC under SiO₂, HSE06 was 0.58 eV off on average (28% of the gap). That failed our check, as it did no better between like cases than predicting no change. On Si its +1/0 levels were on average 0.31 eV too low (28%), and its 0/−1 levels 0.13 eV too high (12%). On SiC those of a C adatom over a second-layer C, which may not be the measured centre, were 2.01 eV too high (62%). Against 46 measured levels of main-group defects in bulk crystals, placed in the middle of such stacks' channels, HSE06 gave a value for 43, and was 0.13 eV off on average (7% of the gap). That missed our marks, but beat predicting no change between like cases. Against 24 measured levels of transition metals placed likewise, HSE06 was 0.18 eV off on average (13% of the gap). That passed our check. Against 9 measured levels in insulators, which are less surely assigned, HSE06 gave a value for 7, and was 0.54 eV off on average (8% of the insulator's calculated gap), mostly too low. That missed our marks, but beat predicting no change between like cases. Against 36 measured valence offsets at insulators, HSE06 was 0.73 eV off on average (36% of their size), mostly too low. That missed our marks, but beat predicting no change between like cases. HSE06's isotropic hyperfine couplings were a median of 22% from 9 measured ones. That missed our marks, but beat predicting no change between like cases. A 4×4 k-mesh moved r²SCAN's formation energies of seven defects by up to 0.03 eV (about 1%) in a stack on Si that is 12 Å wide, and a Si vacancy's by 0.18 eV (about 5%) in one of 11 Å. The search for forms had one round unless the method says two, and it can miss a lower one, above all in a glass. After one round, a harder search put some charge over 0.1 eV lower in r²SCAN in 18 of 70 random defects, by 0.55 eV on average (19% of those formation energies) and up to 1.3. After two, a third round did so in 8 of 50 others, by 0.47 eV on average (23% of those formation energies) and up to 1.0. A state with fewer than two unpaired electrons had our DFT code's light search for lower electronic states, and its standard one lowered none of 180 such states. In 139 defects, VASP's r²SCAN levels on the same structures differed by 0.02 eV on average (0.8% of the first layer's HSE06 gap).", "notes": ["In HSE06 these atoms have left their sites in the clean stack, by up to 1.5 Å: in charge +3, Zn51. The energies and levels of such a charge include that rearrangement.", "In charge +3 the atoms ended in different forms in HSE06 and r²SCAN, so part of their difference is one of structure.", "A cell of twice the area moves HSE06's energy of charge +3 by +0.24 eV, so the values aren't converged to better than that.", "None of the other charges that were tried gave HSE06 a deep level in that range. This cell can't show a shallow level."], "conventions": "Edges, levels and orbitals count from each functional's own valence edge of amorphous InGaZn₄O₇, where that layer comes nearest to the defect. A formation energy has the Fermi level there, and exchanges atoms with α-rhombohedral B. A solid element has its r²SCAN structure, a dense k-mesh, and no spin unless it's Cr, Mn, Fe, Co or Ni. Atoms keep their numbers in the clean stack. The near atoms' places count from the defect's centre, with z across the layers. Each is at its periodic image nearest that, so a bond may cross the cell's edge. An IAO charge is an atom's charge in our DFT code's intrinsic atomic orbitals.", "band_edges_eV": {"HSE06": {"amorphous InGaZn₄O₇": {"valence": 0.0, "conduction": 2.47}, "amorphous HfO₂": {"valence": -0.02, "conduction": 5.53}}, "HISS": {"amorphous InGaZn₄O₇": {"valence": 0.0, "conduction": 3.4}, "amorphous HfO₂": {"valence": -0.05, "conduction": 6.3}}, "TASK": {"amorphous InGaZn₄O₇": {"valence": 0.0, "conduction": 2.25}, "amorphous HfO₂": {"valence": -0.2, "conduction": 5.11}}, "r²SCAN": {"amorphous InGaZn₄O₇": {"valence": 0.0, "conduction": 1.32}, "amorphous HfO₂": {"valence": -0.13, "conduction": 4.31}}}, "lowest held charges as the Fermi level rises through the gap of amorphous InGaZn₄O₇": {"HSE06": ["+3"], "HISS": ["+3"], "TASK": ["+3"], "r²SCAN": ["+3"]}, "charge_states": [{"charge": "+3", "formation_energy_eV": {"HSE06": -11.34, "HISS": -13.07, "r²SCAN": -8.48}, "in_HSE06": {"net_spin_moment_mu_B": 0, "atoms": [{"atom": "B264", "bonds_angstrom": {"O193": 1.415, "O188": 1.472, "O197": 1.474, "O226": 1.517}, "bond_angles_degrees": [101.9, 104.0, 104.1, 110.4, 116.8, 118.1], "iao_charge": 0.5}, {"atom": "Ga3", "bonds_angstrom": {"O67": 1.861, "O130": 1.866, "O110": 1.877, "O204": 1.919}, "bond_angles_degrees": [99.4, 105.5, 105.9, 112.1, 114.7, 118.3], "iao_charge": 0.99, "iao_charge_in_the_clean_stack": 1.01}, {"atom": "O193", "bonds_angstrom": {"B264": 1.415, "Zn51": 1.871, "Zn61": 1.958}, "bond_angles_degrees": [109.9, 119.7, 124.3], "iao_charge": -1.0, "iao_charge_in_the_clean_stack": -1.21}, {"atom": "Zn30", "bonds_angstrom": {"O134": 1.926, "O231": 1.972, "O263": 2.113, "O126": 2.145}, "bond_angles_degrees": [80.5, 89.3, 93.6, 94.8, 160.6, 169.1], "iao_charge": 1.5, "iao_charge_in_the_clean_stack": 1.5}, {"atom": "O226", "bonds_angstrom": {"B264": 1.517, "Zn38": 1.966, "Hf148": 2.284}, "bond_angles_degrees": [79.1, 107.4, 122.6], "iao_charge": -0.91, "iao_charge_in_the_clean_stack": -1.25}, {"atom": "Zn42", "bonds_angstrom": {"O198": 1.842, "O259": 1.953, "O253": 2.136, "O244": 2.185}, "bond_angles_degrees": [85.9, 87.7, 87.7, 103.0, 109.6, 160.7], "iao_charge": 1.48, "iao_charge_in_the_clean_stack": 1.48}, {"atom": "O188", "bonds_angstrom": {"B264": 1.472, "Hf180": 2.013, "Hf148": 2.14}, "bond_angles_degrees": [85.1, 119.5, 140.4], "iao_charge": -0.68, "iao_charge_in_the_clean_stack": -0.91}, {"atom": "Zn51", "bonds_angstrom": {"O193": 1.871, "O252": 1.958, "O110": 1.992, "O93": 2.116}, "bond_angles_degrees": [94.7, 95.8, 107.8, 112.7, 113.1, 125.8], "iao_charge": 1.48, "iao_charge_in_the_clean_stack": 1.48}], "new_bonds_angstrom": {"Ga3–O67": 1.86, "Zn30–O263": 2.11, "Zn42–O244": 2.18, "Zn42–O253": 2.14, "Zn51–O93": 2.12, "Zn51–O110": 1.99, "Zn59–O122": 2.23, "Zn60–O74": 2.09, "O188–B264": 1.47, "O193–B264": 1.42, "O197–B264": 1.47, "O226–B264": 1.52}, "broken_bonds_angstrom": {"Ga3–O193": 3.29, "Zn30–O226": 2.52, "Zn42–O188": 2.59, "Zn42–O193": 3.12, "Zn51–O197": 3.34, "Zn51–O226": 3.04, "Zn60–O223": 2.73}, "largest_move_of_a_host_atom_angstrom": {"within 5 Å": 1.53, "beyond": 0.64}, "included_correction_for_periodic_images_eV": 0.31, "near_atoms_angstrom": {"B264": [0.0, 0.0, 0.0], "O193": [-0.43, -0.84, 1.05], "O188": [-0.78, -0.27, -1.22], "O197": [1.4, -0.15, -0.43], "O226": [-0.12, 1.5, 0.19], "Hf148": [0.3, 1.38, -2.05], "Zn51": [0.21, -0.19, 2.69], "Zn38": [-1.91, 1.87, 0.91], "In18": [2.54, 1.35, 0.44], "Zn58": [2.11, -2.02, -0.15], "Zn61": [-0.83, -2.72, 0.7], "O252": [1.81, 0.93, 2.49], "Hf180": [-1.32, -1.8, -2.41], "Zn42": [-3.19, -0.67, -0.39], "O93": [-1.13, 1.44, 2.82], "O259": [-2.3, -2.39, -0.63], "O209": [-1.61, 2.13, -2.08], "O263": [1.88, 2.54, -1.41], "O198": [-3.52, 1.05, 0.17], "Zn30": [0.88, 3.8, -0.04], "O253": [-3.07, -0.48, -2.51], "O126": [2.6, 3.29, 1.13], "O110": [-0.17, -1.42, 4.21], "O130": [-1.74, -3.4, 2.31], "O204": [-2.97, -0.69, 3.33], "Ga3": [-1.82, -2.18, 3.72], "O231": [-0.25, 4.66, -1.41], "O134": [0.29, 4.98, 1.36], "O244": [-5.09, -1.72, -0.67], "O67": [-2.83, -3.0, 5.05]}}, "change of HSE06's formation energy in a cell of twice the area, eV": 0.24, "higher_forms_without_the_electronic_search": {"r²SCAN": [{"eV_higher": 0.05, "net_spin_moment_mu_B": 0, "new_bonds_angstrom": {"Zn30–O263": 2.1, "Zn42–O244": 2.21, "Zn42–O253": 2.15, "Zn51–O93": 2.11, "Zn51–O110": 1.99, "Zn59–O122": 2.25, "Zn60–O74": 2.08, "O188–B264": 1.48, "O193–B264": 1.42, "O197–B264": 1.48, "O226–B264": 1.53}, "broken_bonds_angstrom": {"Ga3–O193": 3.27, "Zn30–O226": 2.51, "Zn42–O188": 2.55, "Zn42–O193": 3.1, "Zn51–O197": 3.36, "Zn51–O226": 3.04, "Zn60–O223": 2.71}}, {"eV_higher": 0.08, "net_spin_moment_mu_B": 0, "new_bonds_angstrom": {"Zn30–O263": 2.1, "Zn42–O244": 2.21, "Zn42–O253": 2.14, "Zn51–O93": 2.11, "Zn51–O110": 1.99, "Zn60–O74": 2.09, "O188–B264": 1.47, "O193–B264": 1.42, "O197–B264": 1.48, "O226–B264": 1.53}, "broken_bonds_angstrom": {"Ga3–O193": 3.28, "Zn30–O226": 2.51, "Zn42–O188": 2.55, "Zn42–O193": 3.1, "Zn51–O197": 3.34, "Zn51–O226": 3.03, "Zn60–O223": 2.71}}, {"eV_higher": 0.21, "net_spin_moment_mu_B": 0, "new_bonds_angstrom": {"Zn30–O263": 2.12, "Zn42–O244": 2.2, "Zn42–O253": 2.15, "Zn51–O110": 2.1, "Zn51–O223": 2.14, "Zn60–O74": 1.97, "O188–B264": 1.48, "O193–B264": 1.42, "O197–B264": 1.49, "O226–B264": 1.52}, "broken_bonds_angstrom": {"Ga3–O193": 3.13, "Zn30–O226": 2.52, "Zn42–O188": 2.59, "Zn42–O193": 3.34, "Zn51–O197": 3.0, "Zn51–O226": 3.56, "Zn60–O223": 2.84}}, {"eV_higher": 1.33, "net_spin_moment_mu_B": 0, "new_bonds_angstrom": {"In18–O226": 2.42, "Zn42–O244": 1.97, "Zn42–O253": 2.06, "Zn51–O93": 2.06, "Zn51–O110": 2.06, "Zn54–O120": 2.15, "Zn60–O74": 2.09, "Zn61–O134": 2.23, "Hf180–O214": 2.26, "Hf183–O197": 2.31, "O188–B264": 1.36, "O193–B264": 1.34, "O259–B264": 1.4}, "broken_bonds_angstrom": {"Ga3–O193": 3.11, "Zn42–O188": 2.93, "Zn42–O193": 3.61, "Zn51–O197": 4.07, "Zn51–O226": 3.22, "Zn54–O255": 2.42, "Zn60–O223": 2.69, "Zn61–O259": 2.69}}, {"eV_higher": 1.64, "net_spin_moment_mu_B": 0, "new_bonds_angstrom": {"In18–O226": 2.4, "Zn51–O93": 2.14, "Zn51–O110": 2.18, "Zn54–O120": 2.21, "Zn60–O74": 2.1, "O141–B264": 1.4, "Hf180–O227": 2.37, "O188–B264": 1.38, "O197–B264": 1.34}, "broken_bonds_angstrom": {"Zn51–O197": 3.25, "Zn51–O226": 3.0, "Zn57–O141": 2.76, "Zn60–O223": 2.71, "O119–Hf171": 3.08, "Hf148–O197": 2.87}}]}}], "charges_tried_and_not_held": {"HSE06": {"+2": "an electron lay in the stack's own empty states, wholly or in part"}, "r²SCAN": {"0": "an electron lay in the stack's own empty states, wholly or in part"}}, "agreement_of_the_functionals": {"formation_energies_of_one_sign": "1 of 1"}, "run_times": ["r²SCAN relaxation in our DFT code, 9 runs (263 to 264 atoms): 108 to 1,733 s each on 16 vCPUs (AMD EPYC, AMD EPYC 9755, Intel Xeon, Intel Xeon 6975P-C).", "search of the defect's forms with the learned potential PET-MAD, 2 runs (264 atoms): 439 to 523 s each on 16 vCPUs (Intel Xeon).", "r²SCAN single point with a search for lower states in our DFT code, 2 runs (263 to 264 atoms): 173 to 423 s each on 32 vCPUs (AMD EPYC).", "r²SCAN rough single points on the proposed forms in our DFT code, 8 runs (264 atoms): 73 to 602 s each on 16 vCPUs (AMD EPYC, AMD EPYC 9755, Intel Xeon, Intel Xeon 6975P-C).", "relaxations with a learned potential, and not DFT, 2 runs (264 atoms): 7 to 17 s each on one shared H100.", "HSE06 relaxation in our DFT code, 2 runs (263 to 526 atoms): 42 to 44 s each on one H200.", "HSE06 single point with a search for lower states in our DFT code (263 atoms): 1,211 s on 32 vCPUs (AMD EPYC).", "HSE06 relaxation in our DFT code, 3 runs (264 atoms): 496 to 1,727 s each on 32 vCPUs (AMD EPYC, Intel Xeon).", "HSE06 single point with a search for lower states in our DFT code (264 atoms): 68 s on one H100.", "HISS single point with a search for lower states in our DFT code (264 atoms): 86 s on one H100.", "HISS single point with a search for lower states in our DFT code (263 atoms): 1,617 s on 32 vCPUs (AMD EPYC).", "TASK single point with a search for lower states in our DFT code (264 atoms): 20 s on one H100.", "TASK single point with a search for lower states in our DFT code (263 atoms): 174 s on 32 vCPUs (AMD EPYC).", "r²SCAN relaxation in our DFT code (263 atoms): 21 s on one H100.", "HSE06 relaxation in our DFT code (527 atoms): 76 s on one H100."]}